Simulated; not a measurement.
{"formula": "LaCoAl4", "space_group": "Pmma", "property": "plasma frequency and Fermi velocity", "method": {"name": "r²SCAN", "program": "The DFT code and BoltzTraP2 26.3.1", "known_error": "In our tests on 28 metals, its plasma frequencies missed the measured ones by 13% in the median and were mostly too high, most of all in the magnets Fe and FeSn, at 1.7 and 2.6 times the measured."}, "notes": ["BoltzTraP2 interpolated the bands from 425 irreducible k-points. The sums over the Fermi surface are at 300 K, without spin–orbit coupling. The plasma frequency is Drude's, unscreened. All electrons are taken to have one mean free path λ, which isn't calculated. Correlations that make electrons heavier are left out."], "values": {"plasma_frequency_eV": 1.66, "rms_fermi_velocity_1e5_m_per_s": 3.17, "resistivity_times_mean_free_path_1e-16_ohm_m2": 64.9, "lowest_plasma_frequency_eV": 1.48, "highest_plasma_frequency_eV": 1.88, "resistivity_times_mean_free_path_along_best_axis_1e-16_ohm_m2": 56.3, "resistivity_times_mean_free_path_along_worst_axis_1e-16_ohm_m2": 78.1}, "structure": {"cell": {"a": 7.667, "b": 4.038, "c": 7.01}, "sites": [["La", "2e", 0.25, 0, 0.3898], ["Co", "2e", 0.25, 0, 0.8208], ["Al", "2a", 0, 0, 0], ["Al", "2f", 0.25, 0.5, 0.0451], ["Al", "4j", 0.0719, 0.5, 0.7144]], "relaxed_in": "r²SCAN", "starting_structure": "a measured one from the Crystallography Open Database"}, "ground_state": {"method": "r²SCAN", "program": "dft", "energy_above_hull_meV_per_atom": 0, "magnetic_order": "none"}, "notes_on_the_results": {"notes": ["The plasma frequency is 1.88 eV along c, 1.60 along a and 1.48 along b, with a root mean square of 1.66.", "The resistivity times λ is 56.3 × 10⁻¹⁶ Ω m² along c, 64.0 along a and 78.1 along b, with a harmonic mean of 64.9."]}, "run_times": {"this_property": ["r²SCAN single point with band energies, 5 runs (12 atoms, 224 k-points): from 5 s (bands at 72 k-points) to 17 s (bands at 320 k-points) on 16 vCPUs (AMD EPYC), summing to 55 s.", "BoltzTraP2, band interpolation and Boltzmann transport, 3 runs (12 atoms, 8 bands): from 2 s (72 irreducible k-points) to 3 s (425 irreducible k-points) on 4 vCPUs (Intel Xeon), summing to 8 s.", "Together these used 15 vCPU-minutes."]}}